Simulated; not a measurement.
{"formula": "YAlTe2", "space_group": "Pm", "property": "infrared spectrum", "method": {"name": "r²SCAN+rVV10, from the harmonic vibrations at Γ and the Born charges, with the response to a field in r²SCAN", "program": "dft", "known_error": "In our tests of r²SCAN on 200 measured infrared and Raman lines of 41 crystals, half of the frequencies were within 1.6% and nine in ten within 7%, soft ones worst, but no intensity was compared with a measurement."}, "notes": ["By symmetry, the optical modes are 6A′ + 3A″, seen in both Raman and infrared spectra.", "Only a few kinds of bond are examined in naming a mode's motion, so it may also stretch others.", "The lines are at their harmonic, transverse frequencies. Stability away from Γ wasn't calculated. Intensities are areas, averaged over directions and for a mole of the formula as it's written. A relative one has the largest as 100. Brackets give the direction of the field that is absorbed. Only the main shares of the kinetic energy are given."], "caution": "Some of these results are doubtful; see the notes after them.", "values": {"infrared_active_lines": 9, "strongest_line_cm-1": null}, "structure": {"cell": {"a": 4.261, "b": 4.252, "c": 6.21, "beta": 109.81}, "sites": [["Y", "1a", 0, 0, 0], ["Al", "1b", 0.2663, 0.5, 0.384], ["Te", "1a", 0.715, 0, 0.4076], ["Te", "1b", 0.4199, 0.5, 0.8376]], "relaxed_in": "r²SCAN+rVV10", "starting_structure": "a calculated one from the Alexandria database"}, "ground_state": {"method": "r²SCAN+rVV10", "program": "dft", "energy_above_hull_meV_per_atom": 85, "magnetic_order": "none"}, "notes_on_the_results": {"notes": ["In r²SCAN+rVV10 the gap is only 0.08 eV, under our limit of 0.1 eV, below which the response to a field may not be converged. So the spectrum's numbers are only as calculated, and none but the number of lines counts as a value.", "The Born charges, as means over directions and each element's atoms, are 3.62 for Y, 2.88 for Al and −3.25 for Te. A line's dipole needn't follow from the mean Born charges, since their principal values run from 2.38 to 5.71 for Y, from 1.77 to 3.81 for Al and from −5.75 to −2.07 for Te.", "The highest longitudinal wave lies at 308 cm⁻¹.", "Spin–orbit coupling closes the gap in r²SCAN+rVV10, so these values, which leave it out, may be far off.", "The remaining notes are on the crystal's structure and ground state.", "In r²SCAN+rVV10, a gap as narrow as this crystal's is often half the real one, or less."]}, "run_times": {"this_property": ["r²SCAN+rVV10 finite-difference Γ-point phonons with their ground state (4 atoms, 350 k-points): 96 s on 16 vCPUs (Intel Xeon).", "r²SCAN DFPT permittivity and Born charges with their ground state (4 atoms, 350 k-points, 2,790-point k-mesh for the density and further k-points of its own for the field's response): 4.7 min on 16 vCPUs (Intel Xeon).", "Together these used 1.7 vCPU-hours."]}}